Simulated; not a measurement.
{"formula": "ZrV2", "space_group": "Fd-3m", "property": "sound speeds, the Debye temperature, and rough estimates of the thermal conductivity", "method": {"name": "Christoffel's equation for sound, starting from the crystal as relaxed in optB86b-vdW", "program": "VASP 6.6.1", "run_in": "optB86b-vdW", "by_quantity": ["Debye temperature, longitudinal speed of sound, transverse speed of sound: optB86b-vdW, from the elastic constants"], "in_general": "The elastic constants, from strained cells in the ground state's own method, give the speeds and the Debye temperature. Cahill's model gives the conductivity of a glass, and Slack's formula a rough one for the crystal, with no scattering calculated and the anharmonicity guessed from Poisson's ratio. In our test on 51 measured crystals, with r²SCAN's elastic constants, Slack's was typically off by a factor of 2.6, either way. The ground state's own program gives the stresses. Our own scripts fit the elastic constants to them, and apply the published formulas."}, "values": {"longitudinal_sound_speed_of_a_polycrystal_in_km/s": 4.97, "shear_sound_speed_of_a_polycrystal_in_km/s": 1.35, "Debye_mean_of_the_sound_speeds_in_km/s": 1.53, "highest_sound_speed_in_any_direction_in_km/s": 5.09, "lowest_sound_speed_in_any_direction_in_km/s": 1.17, "acoustic_impedance_of_a_polycrystal_in_MRayl": 32.9, "Debye_temperature_from_the_elastic_constants_in_K": 180, "least_lattice_thermal_conductivity_at_300_K_by_Cahill's_model_in_W/(m_K)": 0.6, "lattice_thermal_conductivity_at_300_K_by_Slack's_formula_in_W/(m_K)": null}, "structure": {"origin_choice": 2, "cell": {"a": 7.295}, "sites": [["Zr", "8a", 0.125, 0.125, 0.125], ["V", "16d", 0.5, 0.5, 0.5]], "relaxed_in": "optB86b-vdW", "starting_structure": "a measured one from the Crystallography Open Database"}, "notes_on_the_results": {"notes": ["Sound, from the elastic constants by VASP's optB86b-vdW: in a polycrystal 4.97 km/s lengthwise and 1.35 in shear, from a bulk modulus of 147 GPa, a shear modulus of 12.0 GPa and a density of 6.61 g/cm³. Its acoustic impedance is 32.9 MRayl.", "The three waves' speeds in km/s are 5.09, 1.17 and 1.17 along a. Over all directions they range from 1.17 to 5.09.", "Debye temperature: 180 K, from a mean speed of 1.53 km/s, which is over the single crystal's directions and weights the slowest waves most.", "Cahill's model gives 0.60 W/(m K) at 300 K for the conductivity that its lattice would have as a glass, which is roughly the least that it could have.", "In optB86b-vdW it is a metal, whose electrons carry and scatter heat, so Slack's estimate is left out."]}, "run_times": {"this_calculation": ["The learned potential PET-OMat, finite-difference Hessian to precondition DFT's relaxation, 2 runs (6 atoms): 7 s each on 4 vCPUs (Intel Xeon).", "VASP, optB86b-vdW relaxation in a fixed cell for the elastic constants, 2 runs (6 atoms, 13×13×13 k-mesh, 3 steps): 7.1 to 11 min each on 16 vCPUs.", "Together these used 4.8 vCPU-hours."]}}